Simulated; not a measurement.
{"material": "HfO2 with Mg on 6.25% of the cation sites and compensating vacancies on 3.12% of the O sites, as a (111) film at +2% biaxial strain", "wanted": "its permittivity, stiffness and piezoelectric constants", "series": ["HfO2 with n Mg on cation sites and n anion vacancies, in a cell of 32 formula units, as a (111) film at +2% strain: the number n changes", "Fluorite oxides with 2 Mg on cation sites and 2 anion vacancies, in a cell of 32 formula units, as a (111) film at +2% strain: the host changes", "HfO2 with 2 X on cation sites and 2 anion vacancies, in a cell of 32 formula units, as a (111) film at +2% strain: the element X changes", "HfO2 with 2 Mg on cation sites and 2 anion vacancies, in a cell of 32 formula units, as a (111) film: the strain changes"], "method": "Plane-wave PAW DFT in our DFT code, at 0 K, in a neutral periodic cell of 32 formula units, Hf30Mg2O62, with a smooth cutoff centred at 570 eV (510 in HSE06). Structures were searched with the learned potential PET-MAD, and relaxed on the forces of r²SCAN+rVV10. The cations are in one fixed quasi-random arrangement. Vacancies and guest anions are on the lowest sites that a search of each stress-free phase found. The search for the tetragonal phase leans against forms in which Hf and Zr lose their eighth bond, so such a form can lie lower. The film is a bulk cell with no surfaces, whose plane is held at this strain from the same composition's stress-free polar phase (positive is tensile). It can stretch and shear out of that plane. The other phases are clamped to that plane, each in the lowest of the orientations that fit it best. One that wasn't found may last in an orientation that fits less well. Values in r²SCAN, PBEsol and LDA are each relaxed again in that functional, on its own lattice. Gaps are between the last filled and the first empty level on four k-points that include Γ, after a search for lower electronic states, and HSE06's are on the r²SCAN+rVV10 structures. Optical permittivities and Born charges are by perturbation theory, on k-points that our DFT code refines. The ions' harmonic response, the stiffness and the Berry phases are by finite differences on the k-point (¼, ¼, ¼).", "definitions": "Permittivities are relative and at fixed strain, stiffnesses are at fixed field, and piezoelectric constants are the proper ones. All are those of one domain, with no part from moving walls, hopping defects or a change of phase. Axes 1, 2 and 3 are x, y and z, which lie along or near each cell's a, b and c. In the polar phase a is the long axis, and c points along the polarisation as counted from the fluorite structure. The tetragonal phase has a cell like the fluorite's, and its fourfold axis is that of its largest shift, which is usually a. d33f is along the normal of the film, with the plane across it clamped. A mean is a third of the trace. Stiffnesses are the slopes of the stress in the strained state, and C13 is that of σ3. The effective polar frequency is that at which one vibration with all the Born charges' strength would give the ions' part of the permittivity. The shifts are means along axis 3, for a field or a strain along it, and linearity is tested only there. Coordinations are Hoppe's effective ones.", "known_errors": ["Mean errors of r²SCAN+rVV10 against measurements at room temperature, with marks that were set beforehand: monoclinic and polar fluorites' static permittivity, 17% on 4 values (mark 25%); bulk yttria-stabilised zirconia's static permittivity, 21% on 4 values (mark 20%) and 44% on 1 change with doping, which misses; doped tetragonal and cubic films' static permittivity, 41% on 6 values (mark 25%), which misses; yttria-stabilised zirconia's optical permittivity, 9% on 1 value (mark 10%).", "For HfO2 and its alloys alone, the sizes were off by these amounts: static permittivity −31 to +145% (8 values).", "For ZrO2 and its alloys alone, the sizes were off by these amounts: static permittivity −11 to +27% (6 values); optical permittivity +9% (1 value).", "Laboratories differ by up to about half on these permittivities. Stiffnesses, piezoelectric constants, strained films and uncompensated vacancies weren't checked against measurements.", "Against denser k-meshes, in one or two doped cells, the semilocal permittivities, stiffnesses and e33 moved by 0.2% at most, and the shears' e by under 2%, but the one k-point splits tetragonal HfO2's two equal principal values by up to 6%.", "In 16 polar cells VASP, along our DFT code's patterns of shifts, differed on average by 2.9% in the ions' part of ε33, 3.7% in e33 and 0.6% in C33.", "In 3 doped hafnias, the standard deviation between two or three quasi-random arrangements was 0 to 2% in the monoclinic phase's mean static permittivity, 1 to 5% in the polar one's, 18 to 39% in the tetragonal one's and 7 to 43% in e33.", "In 5 doped zirconias, the standard deviation between two or three quasi-random arrangements was 0 to 1% in the monoclinic phase's mean static permittivity, 1 to 10% in the polar one's, 2 to 7% in the tetragonal one's and 3 to 32% in e33."], "doubts": ["Some of these results are doubtful; see the notes after them."], "phases": {"polar orthorhombic (Pca2₁)": {"mean_static_permittivity": {"r²SCAN+rVV10": 23.7, "r²SCAN": 24.3, "PBEsol": 25.1, "LDA": 23.9}, "static_permittivity_normal_to_the_film": {"r²SCAN+rVV10": 23.8, "r²SCAN": 24.0, "PBEsol": 25.1, "LDA": 24.2}, "static_permittivity_11_22_33": {"r²SCAN+rVV10": [20.3, 24.7, 26.0], "r²SCAN": [20.6, 25.6, 26.8], "PBEsol": [21.7, 26.7, 27.0], "LDA": [20.7, 25.1, 25.7]}, "mean_optical_permittivity": {"r²SCAN+rVV10": 4.59, "r²SCAN": 4.56, "PBEsol": 4.98, "LDA": 5.0}, "e33_C_per_m2": {"r²SCAN+rVV10": -0.77, "r²SCAN": -0.81, "PBEsol": -0.75, "LDA": -0.74}, "e31_C_per_m2": {"r²SCAN+rVV10": -1.12, "r²SCAN": -1.64, "PBEsol": -1.14, "LDA": -0.61}, "e32_C_per_m2": {"r²SCAN+rVV10": -1.16, "r²SCAN": -1.25, "PBEsol": -1.12, "LDA": -1.01}, "e15_C_per_m2": {"r²SCAN+rVV10": 0.02, "r²SCAN": -0.09, "PBEsol": 0.02, "LDA": 0.12}, "e24_C_per_m2": {"r²SCAN+rVV10": 0.74, "r²SCAN": 0.7, "PBEsol": 0.8, "LDA": 0.82}, "d33f_pm_per_V": {"r²SCAN+rVV10": 4.41, "r²SCAN": 4.05, "PBEsol": 4.79, "LDA": 4.52}, "C11_C22_C33_GPa": {"r²SCAN+rVV10": [302, 376, 387], "r²SCAN": [272, 367, 381], "PBEsol": [284, 356, 367], "LDA": [326, 379, 386]}, "C23_C13_C12_GPa": {"r²SCAN+rVV10": [119, 85, 110], "r²SCAN": [114, 73, 96], "PBEsol": [114, 83, 105], "LDA": [125, 100, 125]}, "C44_C55_C66_GPa": {"r²SCAN+rVV10": [72, 64, 94], "r²SCAN": [70, 56, 88], "PBEsol": [66, 60, 87], "LDA": [72, 69, 97]}, "gap_eV": {"r²SCAN+rVV10": 4.4, "r²SCAN": 4.44, "PBEsol": 3.89, "LDA": 3.91, "HSE06": 5.53}, "lattice_constants_A": {"r²SCAN+rVV10": [5.252, 5.066, 5.073], "r²SCAN": [5.272, 5.078, 5.087], "PBEsol": [5.252, 5.066, 5.071], "LDA": [5.201, 5.024, 5.026]}, "what_explains_them_in_r²SCAN+rVV10": {"angles_deg": [91.7, 91.6, 91.3], "volume_per_cation_site_A3": 33.7, "density_g_per_cm3": 9.847, "by_element": {"Mg": {"coordination": 4.8, "bond_A": 2.067, "bader_charge_e": 1.76, "mean_born_charge_e": 2.25, "shift_against_O_pm_per_MV_per_cm": 0.89, "shift_against_O_pm_per_percent_of_strain": -0.99}, "Hf": {"coordination": 6.5, "bond_A": 2.133, "bader_charge_e": 2.73, "mean_born_charge_e": 5.13, "shift_against_O_pm_per_MV_per_cm": 0.92, "shift_against_O_pm_per_percent_of_strain": -0.64}, "O": {"coordination": 3.4, "bond_A": 2.131, "bader_charge_e": -1.38, "mean_born_charge_e": -2.56}}, "mean_stress_in_the_plane_GPa": 6.0, "anions'_mean_polar_shift_A": 0.227, "vacancies'_and_guest_anions'_sites": [{"what": "anion vacancy", "bonded_sites": ["Hf", "Hf", "Mg"], "nearest_dopant_A": 2.2, "nearest_vacancy_A": 2.9}, {"what": "anion vacancy", "bonded_sites": ["Hf", "Hf", "Mg"], "nearest_dopant_A": 2.0, "nearest_vacancy_A": 2.9}], "effective_polar_frequency_per_cm": 278, "ions'_part_of_the_permittivity_33": {"linear": 21.5, "between fields of ±1 MV/cm": 21.5}, "with_the_ions_clamped": {"e33_C_per_m2": 0.49, "C33_GPa": 435}, "ions'_part_of_e33_C_per_m2": {"linear": -1.26, "between strains of ±0.5%": -1.26}}}, "tetragonal (P4₂/nmc)": {"orientation": "It has its fourfold axis at about 55° to the film's normal.", "mean_static_permittivity": {"r²SCAN+rVV10": 27.0, "r²SCAN": 29.0, "PBEsol": 29.1, "LDA": 26.8}, "static_permittivity_normal_to_the_film": {"r²SCAN+rVV10": 22.7, "r²SCAN": 24.3, "PBEsol": 24.3, "LDA": 22.4}, "static_permittivity's_principal_values": {"r²SCAN+rVV10": [19.2, 28.3, 33.6], "r²SCAN": [19.6, 30.2, 37.1], "PBEsol": [20.5, 30.3, 36.4], "LDA": [19.8, 28.1, 32.5]}, "mean_optical_permittivity": {"r²SCAN+rVV10": 4.6, "r²SCAN": 4.57, "PBEsol": 4.98, "LDA": 5.0}, "gap_eV": {"r²SCAN+rVV10": 4.68, "r²SCAN": 4.71, "PBEsol": 4.15, "LDA": 4.14, "HSE06": 5.84}, "lattice_constants_A": {"r²SCAN+rVV10": [5.168, 5.076, 5.082], "r²SCAN": [5.187, 5.087, 5.094], "PBEsol": [5.164, 5.075, 5.082], "LDA": [5.113, 5.033, 5.039]}, "share_of_Hf_and_Zr_with_eight_bonds_of_those_that_vacancies_allow": {"r²SCAN+rVV10": 0.36, "r²SCAN": 0.31, "PBEsol": 0.31, "LDA": 0.4}, "what_explains_them_in_r²SCAN+rVV10": {"angles_deg": [91.4, 92.5, 92.1], "volume_per_cation_site_A3": 33.26, "density_g_per_cm3": 9.976, "by_element": {"Mg": {"coordination": 4.9, "bond_A": 2.051, "bader_charge_e": 1.77, "mean_born_charge_e": 2.23, "shift_against_O_pm_per_MV_per_cm": 1.55}, "Hf": {"coordination": 6.6, "bond_A": 2.138, "bader_charge_e": 2.73, "mean_born_charge_e": 5.13, "shift_against_O_pm_per_MV_per_cm": 1.08}, "O": {"coordination": 3.4, "bond_A": 2.138, "bader_charge_e": -1.38, "mean_born_charge_e": -2.55}}, "mean_stress_in_the_plane_GPa": 4.0, "anions'_mean_tetragonal_shift_along_a_b_c_A": [0.26, 0.01, 0.03], "vacancies'_and_guest_anions'_sites": [{"what": "anion vacancy", "bonded_sites": ["Hf", "Hf", "Hf", "Mg"], "nearest_dopant_A": 2.1, "nearest_vacancy_A": 5.8}, {"what": "anion vacancy", "bonded_sites": ["Hf", "Hf", "Hf", "Mg"], "nearest_dopant_A": 2.1, "nearest_vacancy_A": 5.8}], "effective_polar_frequency_per_cm": 255, "ions'_part_of_the_permittivity_33": {"linear": 26.5, "between fields of ±1 MV/cm": 26.8}}}, "monoclinic (P2₁/c)": {"orientation": "It has its long axis (when stress-free) at about 55° to the film's normal, its twofold axis at about 55° to the film's normal and the normal within its obtuse angle.", "mean_static_permittivity": {"r²SCAN+rVV10": 18.2, "r²SCAN": 18.6, "PBEsol": 19.3, "LDA": 18.3}, "static_permittivity_normal_to_the_film": {"r²SCAN+rVV10": 17.9, "r²SCAN": 18.3, "PBEsol": 18.8, "LDA": 17.9}, "static_permittivity's_principal_values": {"r²SCAN+rVV10": [15.5, 18.4, 20.6], "r²SCAN": [15.6, 18.8, 21.5], "PBEsol": [16.2, 19.5, 22.1], "LDA": [15.6, 18.7, 20.5]}, "mean_optical_permittivity": {"r²SCAN+rVV10": 4.57, "r²SCAN": 4.53, "PBEsol": 4.94, "LDA": 4.97}, "gap_eV": {"r²SCAN+rVV10": 4.28, "r²SCAN": 4.38, "PBEsol": 3.81, "LDA": 3.74, "HSE06": 5.42}, "lattice_constants_A": {"r²SCAN+rVV10": [5.113, 5.273, 4.943], "r²SCAN": [5.136, 5.279, 4.959], "PBEsol": [5.113, 5.274, 4.941], "LDA": [5.061, 5.237, 4.895]}, "what_explains_them_in_r²SCAN+rVV10": {"angles_deg": [90.7, 94.8, 90.5], "volume_per_cation_site_A3": 33.2, "density_g_per_cm3": 9.995, "by_element": {"Mg": {"coordination": 5.7, "bond_A": 2.104, "bader_charge_e": 1.77, "mean_born_charge_e": 2.27, "shift_against_O_pm_per_MV_per_cm": 0.48}, "Hf": {"coordination": 6.6, "bond_A": 2.118, "bader_charge_e": 2.71, "mean_born_charge_e": 5.09, "shift_against_O_pm_per_MV_per_cm": 0.54}, "O": {"coordination": 3.4, "bond_A": 2.117, "bader_charge_e": -1.37, "mean_born_charge_e": -2.54}}, "mean_stress_in_the_plane_GPa": -2.3, "vacancies'_and_guest_anions'_sites": [{"what": "anion vacancy", "bonded_sites": ["Hf", "Hf", "Mg"], "nearest_dopant_A": 2.0, "nearest_vacancy_A": 5.8}, {"what": "anion vacancy", "bonded_sites": ["Hf", "Hf", "Mg"], "nearest_dopant_A": 2.0, "nearest_vacancy_A": 5.8}], "effective_polar_frequency_per_cm": 332, "ions'_part_of_the_permittivity_33": {"linear": 13.9, "between fields of ±1 MV/cm": 13.9}}}}, "changes": {"from": "HfO2 with Mg on 6.25% of the cation sites and compensating vacancies on 3.12% of the O sites, as a (111) film at 0% biaxial strain", "the polar phase's static permittivity normal to the film": {"r²SCAN+rVV10": 2.7, "r²SCAN": 2.5, "PBEsol": 2.7, "LDA": 2.8, "methods_agree_on_the_sign": "yes"}, "the polar phase's e33, in C/m²": {"r²SCAN+rVV10": 0.19, "r²SCAN": 0.06, "PBEsol": 0.18, "LDA": 0.3, "methods_agree_on_the_sign": "yes"}, "the polar phase's d33 with its plane clamped, in pm/V": {"r²SCAN+rVV10": 5.09, "r²SCAN": 5.09, "PBEsol": 5.58, "LDA": 4.81, "methods_agree_on_the_sign": "yes"}, "the tetragonal phase's static permittivity normal to the film, with its fourfold axis at about 55° to the film's normal": {"r²SCAN+rVV10": -13.3, "r²SCAN": -25.9, "PBEsol": -16.0, "LDA": -9.4, "methods_agree_on_the_sign": "yes", "note": "In at least one method the other case's tetragonal cell is far from its pure phase."}}, "r²SCAN+rVV10_structure_of_the_polar_phase": {"cell_A": [[10.501, -0.119, -0.177], [-0.115, 10.129, -0.177], [-0.115, -0.119, 10.144]], "fractional_positions": {"Mg": "0.9827 0.9595 0.0144; 0.7649 0.5177 0.7249", "Hf": "0.9842 0.9889 0.5099; 0.0128 0.7580 0.7535; 0.0164 0.7573 0.2491; 0.9772 0.4893 0.9901; 0.9835 0.4979 0.4973; 0.0215 0.2764 0.7370; 0.9984 0.2588 0.2575; 0.7512 0.9844 0.7496; 0.7717 0.9935 0.2508; 0.7336 0.7570 0.9966; 0.7321 0.7581 0.4963; 0.7669 0.4973 0.2514; 0.7421 0.2577 0.0048; 0.7376 0.2632 0.5125; 0.4829 0.9900 0.0037; 0.4808 0.9907 0.5023; 0.5145 0.7521 0.7475; 0.5142 0.7574 0.2487; 0.4912 0.4883 0.0026; 0.4842 0.4878 0.5010; 0.5220 0.2622 0.7515; 0.5209 0.2565 0.2529; 0.2615 0.9911 0.7589; 0.2638 0.9913 0.2542; 0.2325 0.7569 0.0015; 0.2340 0.7586 0.5033; 0.2697 0.4985 0.7496; 0.2642 0.4898 0.2443; 0.2504 0.2592 0.9876; 0.2362 0.2548 0.4947", "O": "0.8603 0.8813 0.8774; 0.8798 0.8572 0.6289; 0.8628 0.8625 0.3796; 0.8792 0.8457 0.1319; 0.9294 0.5928 0.8250; 0.8188 0.5960 0.5500; 0.9354 0.5929 0.3192; 0.8137 0.5888 0.0657; 0.8927 0.3152 0.8841; 0.8879 0.3700 0.6236; 0.8619 0.3567 0.3749; 0.8859 0.3698 0.1301; 0.8390 0.1083 0.6158; 0.9276 0.0983 0.3493; 0.8623 0.1112 0.0974; 0.6034 0.8967 0.8738; 0.6294 0.8928 0.6219; 0.6114 0.8955 0.3744; 0.6364 0.8979 0.1221; 0.6826 0.6718 0.8148; 0.5666 0.6597 0.5671; 0.6814 0.6634 0.3149; 0.5676 0.6618 0.0706; 0.6178 0.3828 0.8875; 0.6333 0.3939 0.6296; 0.6168 0.3933 0.3809; 0.6370 0.3920 0.1313; 0.6859 0.1491 0.8366; 0.5799 0.1513 0.5839; 0.6832 0.1561 0.3331; 0.5796 0.1522 0.0829; 0.3596 0.8587 0.8774; 0.3811 0.8615 0.6290; 0.3627 0.8560 0.3766; 0.3847 0.8587 0.1267; 0.4367 0.5906 0.8264; 0.3206 0.5944 0.5745; 0.4322 0.5886 0.3190; 0.3156 0.5847 0.0695; 0.3687 0.3597 0.8697; 0.3862 0.3551 0.6234; 0.3614 0.3575 0.3706; 0.3920 0.3547 0.1222; 0.4209 0.1049 0.8365; 0.3189 0.0941 0.5774; 0.4288 0.0968 0.3305; 0.3080 0.0921 0.0760; 0.1116 0.8880 0.8819; 0.1312 0.8965 0.6304; 0.1137 0.8924 0.3818; 0.1349 0.8875 0.1313; 0.1836 0.6615 0.8193; 0.0697 0.6624 0.5758; 0.1846 0.6545 0.3254; 0.0736 0.6455 0.0783; 0.1269 0.4045 0.8690; 0.1375 0.3961 0.6194; 0.1104 0.3938 0.3697; 0.1321 0.3479 0.1172; 0.1513 0.1476 0.8382; 0.0772 0.1594 0.5749; 0.1710 0.1541 0.3152"}}, "notes_on_the_results": {"doubts": ["In every method the tetragonal cell has distorted with the cell's own period, and only 31 to 40% of the Hf and Zr that could have eight bonds keep them. That can halve its permittivity."]}, "run_times": ["one phase's search with PET-MAD, and its r²SCAN+rVV10 relaxations in our DFT code, 3 runs (94 atoms): 1,302 to 2,047 s each on 4 vCPUs (AMD EPYC).", "one phase's search with PET-MAD, and its r²SCAN+rVV10 relaxations in our DFT code, 3 runs (94 atoms): 1,496 to 2,725 s each on 8 vCPUs (AMD EPYC).", "one phase's r²SCAN+rVV10 relaxations in our DFT code as a clamped film, with starts and steps from PET-MAD, 3 runs (94 atoms): 182 to 1,064 s each on 8 vCPUs (Intel Xeon).", "r²SCAN+rVV10 relaxations and responses to fields and strains, for 3 phases, in our DFT code (94 atoms): 4,342 s on 16 vCPUs (AMD EPYC).", "the phases relaxed again in r²SCAN, in our DFT code, with steps from PET-MAD (94 atoms): 287 s on 8 vCPUs (Intel Xeon).", "r²SCAN relaxations and responses to fields and strains, for 3 phases, in our DFT code (94 atoms): 1,871 s on 16 vCPUs (AMD EPYC).", "the phases relaxed again in PBEsol, in our DFT code, with steps from PET-MAD (94 atoms): 225 s on 8 vCPUs (Intel Xeon).", "PBEsol relaxations and responses to fields and strains, for 3 phases, in our DFT code (94 atoms): 3,812 s on 16 vCPUs (Intel Xeon).", "the phases relaxed again in LDA, in our DFT code, with steps from PET-MAD (94 atoms): 571 s on 8 vCPUs (Intel Xeon).", "LDA relaxations and responses to fields and strains, for 3 phases, in our DFT code (94 atoms): 1,225 s on 16 vCPUs (AMD EPYC).", "HSE06 single points in our DFT code, with a search for lower electronic states (94 atoms): 30 s on one H100."]}